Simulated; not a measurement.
{"material": "amorphous SiO₂/largely crystalline HfO₂ with an oxide layer of 50% Cs and 50% Te", "family": "dipole layers between amorphous silica and largely crystalline hafnia", "design": {"dopant": "Te", "codopant": "Cs", "share": 50}, "added_cations_1e14_per_cm2": {"Cs": 3.63, "Te": 3.63}, "method": "Learned potentials made this structure. NEP89 quenched the two films, and PET-MAD relaxed them, and then, with every mass set to 25 u, melted the middle of the stack at 5000 K, held it at 3200 K for 4.5 ps, cooled it to 1400 K in 9 ps and then to 100 K, and relaxed it. r²SCAN at 500 eV (PAW, Γ point, dipole correction) then relaxed it for up to 12 steps, towards 0.12 eV/Å. Atoms tagged 0 stayed where the potentials put them, and those tagged 2 moved as one body. The undoped stacks' and crystalline oxides' values were calculated beforehand in the DFT code, with the same PAW files. A threshold shift is the vacuum step of a blank, which is the same stack with a layer of HfO₂, less this stack's.", "check_against_measurements": "This method missed its check: for six elements, differences between mean shifts were 0.32 V off, where 0.25 was allowed and predicting no change gives 0.44. That supports a large change's direction, and not its size. The other quantities are unchecked. No measured shift was compared for Cs. No measured shift was compared for Te.", "limits": "There is no silicon channel, gate metal or fixed charge, and the layer was put at the interface by hand. The potentials have no explicit long-range electrostatics. PET-MAD's energies favour large dipoles more than r²SCAN's do, so it probably exaggerates differences between layers. The slab's free faces can set its gap. The melt's height is fixed by an assumed volume for each oxide, which the added thickness mostly repeats.", "note": "This is one small glass. Its step scatters from glass to glass by 0.6 to 1.2 V, depending on the layer, so only the mean of many is a prediction. A state's shares are as the DFT code divides it among the atoms, and another division would give other shares.", "zero_of_the_shifts": "The blank only adds HfO₂ to HfO₂, which should shift nothing, yet its vacuum step lies 0.26 ± 0.05 V from that of the stack with no layer, for an unknown cause. So the zero of these shifts is unsure by about that much, and those from the blank were mostly more negative than the measured ones.", "threshold_shift_of_all_cells_V": {"mean": -1.445, "standard_error": 0.093, "cells": 127, "mean_from_the_stack_with_no_layer": -1.183}, "r2SCAN": {"vacuum_step_hafnia_less_silica_eV": -0.03, "slab_gap_eV": 3.151, "highest_filled_state_shares": {"O": 0.8, "Si": 0.01, "Hf": 0.01, "Te": 0.17, "Cs": 0.01}, "lowest_empty_state_shares": {"O": 0.4, "Si": 0.0, "Hf": 0.05, "Te": 0.52, "Cs": 0.03}, "threshold_shift_V": -1.894, "largest_force_left_eV_per_angstrom": 0.116, "dopants": {"Cs": {"effective_coordination_number": 6.13, "oxygen_bond_angstrom": 3.108, "share_of_its_oxygens_on_Si": 0.43, "share_of_its_oxygens_on_Hf": 0.43}, "Te": {"effective_coordination_number": 2.89, "oxygen_bond_angstrom": 1.877, "share_of_its_oxygens_on_Si": 0.08, "share_of_its_oxygens_on_Hf": 0.58}}, "Si_O_Si_bridges": 47, "oxygens_on_one_Si": 2, "O_O_bonds": 0}, "structure_from_the_learned_potentials": {"cell_angstrom": [10.5, 10.5, 30.0], "elements": "O O O O O Si O Si O O O O Si O Si O Si O Si O O O O Si O Si Si Si O Si O O O Si O Si Si O Si Si O O Si O O Si O Si O O O O O O O Si Si O O O O Si O O O O O O Si O O Si O O O O Hf O Hf Hf Hf Hf O O O O O O O Hf O O O O O O Hf O Hf Hf O O O O O O Hf O O O O Hf O Hf O O O Hf O Hf O O O O Hf O O O O O Hf Hf Hf O O Hf Hf O O Hf O Hf Hf Hf O O O O Te O Cs O O O Cs Cs Te Te O O Te Cs", "tags": "111010001010100110011111111010010001111111010010001100111010000001000010112111222221212221211121221211112122112121212222221122122212111112112112111111111111111111", "positions_angstrom": [[4.025, 1.95, 10.016], [3.637, 6.229, 11.876], [6.082, 5.54, 11.356], [7.817, 4.798, 7.888], [0.168, 4.087, 11.96], [1.522, 1.25, 6.137], [5.402, 3.393, 7.631], [4.64, 0.647, 6.268], [6.512, 10.257, 12.846], [2.52, 8.545, 5.317], [4.132, 4.769, 9.668], [1.077, 5.396, 6.618], [4.387, 0.52, 9.325], [9.558, 6.74, 7.849], [8.636, 4.002, 6.732], [9.57, 0.901, 9.217], [3.4, 7.544, 12.806], [3.071, 0.876, 6.023], [10.462, 2.067, 8.49], [4.414, 8.771, 12.506], [1.949, 8.188, 12.446], [7.715, 6.765, 9.766], [4.278, 0.988, 12.457], [9.958, 5.383, 11.286], [10.244, 1.413, 11.654], [1.186, 8.08, 11.019], [5.133, 10.14, 12.04], [1.106, 8.886, 6.034], [8.564, 5.684, 12.068], [4.436, 5.568, 5.636], [0.708, 10.421, 5.574], [0.729, 2.854, 9.692], [4.964, 9.688, 5.634], [10.241, 6.297, 6.43], [1.336, 2.779, 5.531], [7.876, 9.34, 12.578], [4.549, 5.08, 11.206], [8.398, 10.064, 11.171], [3.705, 2.241, 11.589], [9.781, 0.156, 10.664], [3.433, 7.13, 14.374], [9.552, 4.928, 9.789], [2.011, 4.146, 6.164], [0.393, 9.459, 10.685], [1.316, 8.785, 7.661], [4.153, 4.334, 8.116], [5.559, 5.071, 14.498], [5.995, 3.208, 6.106], [0.04, 7.7, 5.652], [4.352, 5.691, 7.256], [2.294, 7.825, 9.841], [8.926, 9.278, 13.715], [7.597, 3.036, 6.001], [9.241, 5.176, 5.762], [2.995, 10.219, 9.196], [0.692, 2.696, 11.288], [7.354, 6.533, 11.345], [9.753, 3.099, 7.473], [7.165, 7.923, 12.079], [5.626, 4.54, 5.242], [3.855, 8.33, 7.556], [4.02, 8.399, 5.926], [4.667, 7.1, 5.19], [5.421, 1.825, 5.502], [1.115, 1.322, 7.682], [5.313, 10.225, 10.411], [2.792, 3.655, 7.517], [5.012, 0.698, 7.852], [2.661, 8.774, 8.578], [3.067, 4.83, 5.122], [4.415, 3.643, 11.972], [8.626, 5.834, 8.817], [5.835, 3.045, 21.015], [7.559, 2.796, 19.195], [2.309, 2.025, 24.877], [4.196, 8.03, 19.145], [4.044, 9.462, 20.706], [0.588, 5.818, 19.392], [7.558, 8.423, 24.45], [2.307, 5.836, 23.355], [0.558, 8.424, 24.453], [0.558, 3.172, 24.452], [7.559, 6.95, 23.062], [0.611, 0.473, 19.315], [0.558, 9.674, 22.868], [7.473, 8.025, 19.205], [0.559, 1.701, 23.062], [5.809, 7.278, 24.876], [0.559, 4.424, 22.869], [5.826, 6.866, 19.688], [9.306, 9.717, 24.823], [5.794, 8.294, 21.102], [2.399, 5.575, 21.188], [3.989, 0.281, 19.191], [9.307, 2.025, 24.876], [9.126, 1.28, 17.392], [4.059, 8.422, 24.453], [7.557, 1.7, 23.062], [5.83, 1.605, 19.46], [5.807, 5.836, 23.354], [9.346, 8.285, 20.951], [2.269, 3.058, 20.89], [5.8, 5.57, 21.238], [9.506, 6.68, 17.293], [2.308, 7.276, 24.878], [9.316, 0.332, 21.195], [5.807, 0.587, 23.352], [9.308, 7.276, 24.877], [5.76, 0.315, 21.151], [2.195, 8.309, 20.684], [4.056, 4.422, 22.871], [0.526, 9.553, 20.734], [7.558, 9.673, 22.866], [2.494, 6.746, 19.448], [4.056, 9.672, 22.869], [0.086, 8.438, 18.839], [2.306, 9.718, 24.826], [2.307, 0.587, 23.353], [0.558, 6.951, 23.063], [9.308, 0.588, 23.351], [5.808, 2.027, 24.877], [5.807, 4.468, 24.828], [7.59, 0.276, 19.319], [9.261, 5.572, 21.193], [7.558, 3.172, 24.453], [4.058, 1.7, 23.063], [0.527, 3.035, 18.969], [4.058, 6.949, 23.066], [7.556, 4.423, 22.869], [2.305, 4.467, 24.829], [7.579, 4.132, 20.743], [9.308, 5.837, 23.353], [7.561, 9.422, 20.761], [9.38, 3.065, 20.924], [0.24, 3.484, 15.903], [2.37, 1.615, 19.433], [4.089, 4.13, 20.743], [9.307, 4.466, 24.826], [2.335, 0.303, 21.209], [9.294, 1.593, 19.44], [5.808, 9.718, 24.825], [0.56, 4.256, 20.718], [9.18, 6.816, 19.524], [4.058, 3.172, 24.453], [2.255, 1.92, 17.295], [2.949, 4.286, 15.429], [7.507, 5.542, 19.251], [7.684, 1.557, 15.094], [1.583, 3.705, 17.098], [0.275, 6.756, 11.168], [3.914, 10.084, 16.293], [4.14, 5.529, 19.219], [6.064, 1.345, 17.377], [2.136, 2.364, 11.908], [7.952, 4.251, 16.46], [0.257, 0.832, 14.653], [4.207, 5.677, 15.548], [0.328, 7.953, 17.021], [4.126, 2.791, 19.192], [1.99, 7.134, 17.383], [7.587, 0.496, 16.585], [7.312, 2.838, 12.736]]}, "structure_after_r2SCAN": {"cell_angstrom": [10.5, 10.5, 30.0], "elements": "O O O O O Si O Si O O O O Si O Si O Si O Si O O O O Si O Si Si Si O Si O O O Si O Si Si O Si Si O O Si O O Si O Si O O O O O O O Si Si O O O O Si O O O O O O Si O O Si O O O O Hf O Hf Hf Hf Hf O O O O O O O Hf O O O O O O Hf O Hf Hf O O O O O O Hf O O O O Hf O Hf O O O Hf O Hf O O O O Hf O O O O O Hf Hf Hf O O Hf Hf O O Hf O Hf Hf Hf O O O O Te O Cs O O O Cs Cs Te Te O O Te Cs", "tags": "111010001010100110011111111010010001111111010010001100111010000001000010112111222221212221211121221211112122112121212222221122122212111112112112111111111111111111", "positions_angstrom": [[3.999, 1.97, 9.993], [3.628, 6.249, 11.85], [6.076, 5.575, 11.298], [7.817, 4.798, 7.888], [0.161, 4.087, 11.952], [1.522, 1.25, 6.137], [5.402, 3.393, 7.631], [4.64, 0.647, 6.268], [6.524, 10.278, 12.844], [2.52, 8.545, 5.317], [4.111, 4.78, 9.659], [1.077, 5.396, 6.618], [4.39, 0.539, 9.323], [9.558, 6.74, 7.849], [8.636, 4.002, 6.732], [9.574, 0.899, 9.202], [3.43, 7.584, 12.765], [3.071, 0.876, 6.023], [10.462, 2.067, 8.49], [4.426, 8.797, 12.376], [1.959, 8.201, 12.436], [7.737, 6.785, 9.764], [4.286, 1.008, 12.425], [9.952, 5.387, 11.284], [10.247, 1.41, 11.641], [1.184, 8.084, 11.02], [5.164, 10.172, 12.005], [1.106, 8.886, 6.034], [8.558, 5.686, 12.057], [4.436, 5.568, 5.636], [0.708, 10.421, 5.574], [0.727, 2.857, 9.685], [4.964, 9.688, 5.634], [10.241, 6.297, 6.43], [1.336, 2.779, 5.531], [7.897, 9.373, 12.563], [4.547, 5.103, 11.196], [8.378, 10.071, 11.128], [3.703, 2.263, 11.571], [9.774, 0.157, 10.656], [3.56, 7.23, 14.334], [9.552, 4.928, 9.784], [2.011, 4.146, 6.164], [0.384, 9.456, 10.672], [1.316, 8.785, 7.661], [4.153, 4.334, 8.116], [5.747, 5.245, 14.292], [5.995, 3.208, 6.106], [0.04, 7.7, 5.652], [4.352, 5.691, 7.256], [2.284, 7.824, 9.832], [8.995, 9.34, 13.651], [7.597, 3.036, 6.001], [9.241, 5.176, 5.762], [3.01, 10.213, 9.203], [0.685, 2.697, 11.281], [7.358, 6.554, 11.343], [9.753, 3.099, 7.473], [7.188, 7.942, 12.084], [5.626, 4.54, 5.242], [3.855, 8.33, 7.556], [4.02, 8.399, 5.926], [4.667, 7.1, 5.19], [5.421, 1.825, 5.502], [1.115, 1.322, 7.682], [5.366, 10.286, 10.382], [2.792, 3.655, 7.517], [5.012, 0.698, 7.852], [2.661, 8.774, 8.578], [3.067, 4.83, 5.122], [4.412, 3.664, 11.952], [8.626, 5.834, 8.817], [6.161, 3.269, 20.972], [7.882, 3.027, 19.157], [2.638, 2.245, 24.831], [4.531, 8.264, 19.101], [4.37, 9.677, 20.672], [0.916, 6.084, 19.361], [7.888, 8.643, 24.404], [2.636, 6.056, 23.309], [0.887, 8.644, 24.407], [0.888, 3.392, 24.406], [7.888, 7.17, 23.016], [0.934, 0.738, 19.301], [0.887, 9.894, 22.822], [7.79, 8.263, 19.158], [0.888, 1.921, 23.017], [6.138, 7.498, 24.83], [0.888, 4.644, 22.824], [6.154, 7.095, 19.649], [9.635, 9.937, 24.778], [6.118, 8.509, 21.068], [2.735, 5.804, 21.133], [4.325, 0.502, 19.157], [9.636, 2.245, 24.83], [9.425, 1.458, 17.354], [4.388, 8.642, 24.408], [7.886, 1.92, 23.016], [6.155, 1.834, 19.439], [6.137, 6.056, 23.308], [9.672, 8.507, 20.904], [2.565, 3.293, 20.811], [6.127, 5.786, 21.188], [9.838, 6.868, 17.26], [2.637, 7.496, 24.833], [9.625, 0.552, 21.14], [6.136, 0.807, 23.306], [9.637, 7.496, 24.832], [6.087, 0.532, 21.106], [2.5, 8.55, 20.591], [4.385, 4.642, 22.825], [0.838, 9.784, 20.691], [7.887, 9.893, 22.821], [2.832, 6.978, 19.392], [4.385, 9.892, 22.823], [0.334, 8.734, 18.741], [2.635, 9.938, 24.781], [2.636, 0.807, 23.307], [0.888, 7.17, 23.018], [9.637, 0.808, 23.305], [6.137, 2.247, 24.831], [6.136, 4.688, 24.783], [7.903, 0.503, 19.271], [9.586, 5.797, 21.14], [7.887, 3.392, 24.407], [4.387, 1.92, 23.018], [0.778, 3.33, 18.867], [4.387, 7.169, 23.02], [7.885, 4.643, 22.824], [2.634, 4.687, 24.784], [7.907, 4.361, 20.704], [9.638, 6.057, 23.308], [7.883, 9.642, 20.721], [9.716, 3.288, 20.879], [0.483, 3.637, 15.899], [2.723, 1.82, 19.409], [4.413, 4.365, 20.699], [9.637, 4.686, 24.78], [2.676, 0.525, 21.162], [9.604, 1.817, 19.401], [6.138, 9.938, 24.78], [0.872, 4.51, 20.677], [9.496, 7.049, 19.471], [4.387, 3.392, 24.408], [2.527, 2.119, 17.285], [3.211, 4.446, 15.318], [7.836, 5.772, 19.207], [7.979, 1.618, 15.08], [1.805, 3.876, 17.1], [0.278, 6.755, 11.162], [4.206, 10.214, 16.352], [4.472, 5.755, 19.168], [6.366, 1.56, 17.342], [2.135, 2.378, 11.896], [8.195, 4.444, 16.408], [0.444, 0.975, 14.65], [4.458, 5.804, 15.44], [0.618, 8.169, 16.972], [4.455, 3.016, 19.16], [2.298, 7.421, 17.361], [7.874, 0.648, 16.624], [7.231, 2.905, 12.837]]}, "run_times": ["melt and quench of 2 cells with the learned potential PET-MAD, 64 runs (162 atoms): 2,031 to 5,428 s each on 4 vCPUs (AMD EPYC, Intel Xeon).", "r²SCAN relaxation, 127 runs (162 atoms): 138 to 1,164 s each on 16 vCPUs (AMD EPYC, Intel Xeon).", "HSE06 single point, 4 runs (162 atoms): 661 to 1,314 s each on 16 vCPUs (AMD EPYC, Intel Xeon)."]}